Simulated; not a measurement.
{"formula": "RbCd3Br7", "space_group": "C2/m", "property": "orbital make-up of the electronic states", "method": {"name": "r²SCAN+rVV10, with Löwdin's projections of the states", "program": "our DFT code", "known_error": "In our tests on 61 crystals, our DFT code and VASP agreed within 0.05 eV on a centre and 1 point on a share nine times in ten, but another choice of orbitals often changes a share by 10 to 60% of itself, and typically moves a centre by 0.1 eV, or by 0.3 for an early metal's d and 0.7 for a metal's p."}, "notes": ["Our DFT code projects the states on free atoms' orbitals, made orthogonal by Löwdin's method, and our own script averages over energy, so counts and shares are approximate.", "A shell's centre is the mean energy of the middle 80% of its filled states, over all its element's atoms, and its marks are the means around their 10% and 90% points. Its count includes its share of the bonds, so a formally empty shell has one too.", "In our tests against measurement (in arXiv:1505.05245 and arXiv:2007.11150), r²SCAN put the d states of Zn and Cd 1.6 to 3.2 eV too high.", "Energies are from the valence-band top, and states are counted down to −17 eV. A shell may have gaps between its marks, so its centre is a mean and needn't be a level. Weight in a distant band can pull a mark far out, and the centre too.", "The shares of the highest filled and the lowest empty state are means over any states that are degenerate with them. Those within 0.3 eV can differ, since a flatter band nearby can outweigh that state.", "These states are calculated without spin–orbit coupling, which would split Br 4p and Rb 4p.", "The remaining notes are on the crystal's structure and ground state.", "The gap of a halide in r²SCAN+rVV10 is typically 25 to 35% too narrow, by our tests."], "caution": "Some of these results are doubtful; see the notes after them.", "values": {"filled_shells": {"Rb 4p": {"electrons_per_atom": 6.0, "centre_eV": -9.33, "lower_mark_eV": -9.4, "upper_mark_eV": -9.3}, "Cd 4d": {"electrons_per_atom": 10.0, "centre_eV": -7.38, "lower_mark_eV": -7.6, "upper_mark_eV": -7.1}, "Br 4p": {"electrons_per_atom": 5.6, "centre_eV": -1.55, "lower_mark_eV": -3.4, "upper_mark_eV": -0.4}}, "shares_within_0.3_eV_of_the_valence_band_top_percent": {"Br 4p": 96, "Cd 4d": 3, "the rest": 1}, "shares_within_0.3_eV_of_the_conduction_band_bottom_percent": {"Br 4p": 20, "the rest": 80}, "shares_of_the_highest_filled_state_percent": {"Br 4p": 96, "Cd 4d": 3}, "shares_of_the_lowest_empty_state_percent": {"Br 4p": 16, "the rest": 84}}, "structure": {"cell": {"a": 9.948, "b": 9.837, "c": 6.843, "beta": 80.68}, "sites": [["Rb", "2a", 0, 0, 0], ["Cd", "2b", 0, 0.5, 0], ["Cd", "4h", 0, 0.2889, 0.5], ["Br", "2c", 0, 0, 0.5], ["Br", "4i", 0.3444, 0, 0.7035], ["Br", "8j", 0.1535, 0.2988, 0.7841]], "relaxed_in": "r²SCAN+rVV10", "starting_structure": "a calculated one from the Alexandria database"}, "ground_state": {"method": "r²SCAN+rVV10", "program": "our DFT code", "energy_above_hull_meV_per_atom": 69, "magnetic_order": "none"}, "notes_on_the_results": {"notes": ["The highest energy at which Rb 4p holds most of the states is −9.24 eV, and the next band begins 1.60 eV above that.", "The rest of the states lies in shells that aren't named, such as most elements' outer s, or in no orbital, as between the atoms. At the conduction-band bottom it is so large that the named shells are a poor description. Most metals' empty p shells aren't projected on, so their neighbours' counts and shares take in part of that weight.", "The remaining notes are on the crystal's structure and ground state.", "The crystal's strongest bonds, judged by their lengths, formed layers before its relaxation, and now form a three-dimensional network."]}, "run_times": {"this_property": ["Our DFT code, r²SCAN+rVV10 single point with density of states (11 atoms, 4×4×4 k-mesh, 8×8×8 k-mesh for the density of states): 42 s on 16 vCPUs (Intel Xeon)."]}}